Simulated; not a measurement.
{"material": "amorphous Al₀.₅Si₀.₅O₁.₂₇N₀.₃₂ on InAlAs₂", "family": "amorphous insulators on silicon, germanium and other cubic channels", "design": {"channel": "InAlAs2", "host": "Al", "guest": "Si", "share": 0.5, "nitrogen": 0.2}, "what": "band alignment of amorphous Al₀.₅Si₀.₅O₁.₂₇N₀.₃₂ and InAlAs₂(001), as the mean of 10 stacks", "method": "A stack is periodic, with two abrupt interfaces on InAlAs₂(001), and has no native oxide, interlayer, hydrogen or fixed charge. Both of the channel's faces end in Al and In. The insulator has just enough extra anions to take the electrons of the faces' cut bonds. The channel is an unstrained, ordered cell of eight atoms, and not a random alloy. The insulator was melted and quenched between the faces by the learned potential PET-MAD, with every mass set to 25 u, under restraints that keep the channel whole, its back bonds free of anions, the anions apart and the film unpolarised. Then r²SCAN relaxed it for up to about eight steps at one k-point, with the channel's inner planes held, and lined up the two sides by the potentials at their atoms. The insulator's edges are medians over 6 cells of the glass alone, which PET-MAD quenched and r²SCAN relaxed. They are from PBE0 with 1/ε∞ of exact exchange, in one snapshot of PET-MAD's zero-point and 300 K vibrations. The channel's edges are HSE06's at r²SCAN's lattice, with the valence edge raised as spin–orbit coupling raises r²SCAN's. The code is our DFT code, but for the channel's lattice and spin–orbit shift and the glass's ε∞, which are VASP's. The optical permittivity is from r²SCAN in VASP.", "check_against_measurements": {"summary": "This method failed its check, against internal photoemission from one group on 12 channels and photoemission from seven groups on silicon. Between channels, a change in the insulator's conduction edge over the channel's valence edge was 0.68 eV off (root mean square), where 0.5 was allowed and predicting no change gives 0.70. A change of insulator was 0.69 eV off for electrons, against 0.64, and 0.87 for holes, against 0.92. Without silica, both were about twice as far off as predicting no change. Against internal photoemission, the conduction edges of insulators other than silica lay 0.5 eV too low on silicon, on average, and 0.5 eV too high on germanium. Barriers for holes were 0.7 eV too high on average, and Al₂O₃'s and HfO₂'s on silicon 0.9 to 2.3 eV too high. Nine of the alloy channels weren't compared, SiGe among them. The channel's gap, which the barrier for electrons subtracts, is unchecked, as are the density, the permittivity and the bonds.", "properties": {}}, "caveats": ["The potential feels no long-range field, and it sets where the ions near the interface end up, and so the interface's dipole. Melting eight pairs again in r²SCAN moved their mean barriers by up to 0.7 eV, and the standard errors leave that out.", "A stack has a gap if r²SCAN gives it over 0.3 eV at its one k-point. The others are averaged in, and the mean is unsound if they are the majority.", "By our own rule, a cell is partly crystallised if its cations' strongest Bragg peak is over half a perfect crystal's. Glassy ones have 0.15 to 0.4 of it, and some lie between.", "The hybrid's gaps of these glasses can miss those of real films by about 2 eV either way. Silica's is 9.9 eV against a measured 8.9 (Afanas'ev and Stesmans, 2000)."], "against_photoemission": "This very pair wasn't compared. In the check's Al₂O₃ on InAlAs₂, the insulator's conduction edge over the channel's valence edge is 0.50 eV below one group's measured value, and the barrier for holes is 1.56 eV above what follows from that group's gap of the insulator. Nitrogen moves the valence edge, and this design may miss by another amount.", "percent_of_stacks_with_a_gap": 100.0, "channel_gap_ev": 1.361, "values": {"electron_barrier_ev": 2.315, "hole_barrier_ev": 3.218, "insulator_gap_ev": 6.894, "density_g_cm3": 2.522, "optical_permittivity": 2.599}, "standard_errors_of_sampling": {"electron_barrier_ev": 0.177, "hole_barrier_ev": 0.187, "insulator_gap_ev": 0.218, "density_g_cm3": 0.021, "optical_permittivity": 0.027}, "standard_deviation_between_stacks_ev": 0.394, "with_the_glass_edges_from": {"r2scan": {"electron_barrier_ev": 1.387, "hole_barrier_ev": 1.223}, "hse06": {"electron_barrier_ev": 1.632, "hole_barrier_ev": 1.923}, "dielectric_dependent_pbe0_at_rest": {"electron_barrier_ev": 2.404, "hole_barrier_ev": 3.178}}, "partly_crystallised_but_counted_with_the_rest": {"stacks": "0 of 10", "cells_of_the_glass": "0 of 6"}, "definitions": "The barrier for holes is the channel's valence edge less the insulator's, and that for electrons is the insulator's conduction edge less the channel's. By our own rule, the glass's valence edge passes over one filled level for every 20 anions, which in oxides usually puts it 0.2 to 0.7 eV under the highest, and with nitrogen can put it further. Its conduction edge passes over up to as many empty levels that are spread over fewer than ten atoms.", "run_times": ["r²SCAN and HSE06 on the channel's crystal in our DFT code (8 atoms): 322 s on 16 vCPUs (Intel Xeon).", "melt, quench and vibrations of the glass with PET-MAD, 6 runs (124 atoms): 2,225 to 3,241 s each on 4 vCPUs (AMD EPYC).", "r²SCAN relaxation of the glass in our DFT code, 6 runs (124 atoms): 115 to 308 s each on 16 vCPUs (AMD EPYC, Intel Xeon).", "levels of the glass in our DFT code, once with HSE06 and twice with dielectric-dependent PBE0, 6 runs (124 atoms): 202 to 381 s each on 16 vCPUs (AMD EPYC, Intel Xeon).", "melt and quench of the insulator on the channel with PET-MAD, 10 runs (270 atoms): 601 to 1,486 s each on 16 vCPUs (AMD EPYC, Intel Xeon).", "r²SCAN relaxation of the stack in our DFT code, 10 runs (270 atoms): 194 to 520 s each on 16 vCPUs (AMD EPYC, Intel Xeon)."]}